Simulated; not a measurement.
{"subject": "A step of wet etching: the Si–O bond of Si(OSiH₃)(OH)₂–OSiH₃, attacked in water by H₂F₃⁻, with 3 further water molecules", "context": "The cluster is a free molecule that stands for one site of SiO₂, with no lattice to hold it. The etchant is met in concentrated HF. Clusters and etchants are crossed systematically, so this needn't be a workable etch, and one step's rate isn't a film's etch rate.", "cluster_smiles": "O[Si:1](O)(O[SiH3])[O:2][SiH3]", "etchant_smiles": "[F-:3].F.F", "numbered_atoms": "1 is the centre, 2 leaves it, and 3 or an atom like it attacks. Protons on N, O, S and halogens are free to move, so the names are of the starting forms.", "total_charge": -1, "method": {"search": "A learned potential (OrbMol-v2), with a correction for the solvent that we fitted to DFT, searched at random for the complexes, intermediates and saddles, with protons passing directly or by way of the other molecules. It kept only paths on which the named etchant breaks the named bond, though a water may bind the centre too, and which leave the cluster's other bonds whole. So an attack by another of the molecules, on another bond or on a capping group may be faster. Most of that search ran on a quicker network that we taught to copy the potential, which then refined the lowest. All structures are closed shells, so no path by way of radicals, or of the solid's own electrons and holes, was searched.", "structures_and_vibrations": "B3LYP-D4 in PySCF, in a C-PCM continuum of water with SMD's radii (but at least 2 Å for metals), then converged the lowest candidates, followed each saddle downhill to both its ends by relaxations in short steps, and gave the vibrations, by differences of its forces. Its basis is def2-SVP on H to F, and def2-TZVP on heavier atoms without the main groups' f functions, with diffuse functions on N, chalcogens and halogens. Every structure, vibration and energy here is from DFT or beyond. ", "energies": "Final energies are single points by PySCF, in the def2-TZVPD basis with density fitting, in SMD's continuum of water at 25 °C, with SMD18's radii for Br and I and at least 2 Å for each metal. Elements past Kr have def2's scalar-relativistic core potentials, and there is no other relativity, no spin–orbit coupling and no counterpoise correction. The second continuum is C-PCM, with 1.2 times the van der Waals radii (1.32 Å for H, and at least 2.4 Å for metals) and no surface tensions. The values in a vacuum are on the same structures. There most ions with two or more negative charges don't bind their last electrons, which only the basis holds in. CCSD(T) is a composite estimate of its basis limit in a vacuum, with ωB97M-V's solvation energy added: Hartree–Fock in quadruple zeta, MP2's correlation extrapolated from triple and quadruple zeta (both by PySCF), and Psi4's DLPNO-CCSD(T) less its local MP2 in triple zeta, with its normal cut-offs, but for a tight one on pairs and looser ones on triples. The bases are jun-cc-pV(n+d)Z for H, B to F and Al to Cl, cc-pwCVnZ for the d block, and aug-cc-pwCVnZ less its highest diffuse shell for the heavier p block, with core potentials from Cu on. The d block's outer cores and the heavier p block's d shells are correlated, and other cores are frozen. On 14 small reactions of ours, the local approximation was 0.014 eV (0.6% of their mean size) from canonical CCSD(T) on average, and at most 0.04 eV (3%), and bound every complex a little too weakly.", "charges_and_bond_orders": "Charges, Wiberg's bond orders (both in intrinsic atomic orbitals) and frontier levels are ωB97M-V's in SMD. Atoms are numbered by their lines in that point's own structure, and angles are in degrees.", "free_energies": "A free energy adds to each method's energy the zero-point and thermal terms of a rigid rotor and harmonic oscillator, with Grimme's free-rotor entropy for soft modes, at 1 mol/L. Each state is the lowest arrangement that was found for it, with no symmetry number or entropy of conformers, so values are for one bond. Changes of conformer and of hydrogen bonds, the moves of protons away from an intermediate's centre or within the reactants' and products' complexes, and a metal's uptake of water are all taken to be fast.", "barriers_and_rates": "The barrier is the largest rise in free energy along the path, from the separate reactants, their complex, or any intermediate that is reached before that rise's top. B3LYP-D4, with estimated thermal terms, judges which minima off the path are so reached. But where such a minimum seemed deep enough to raise the barrier, and its way in lay within about 30 kJ/mol of that top, ωB97M-V at 25 °C settles it for all methods. Every method's barrier is along the path that is lowest by ωB97M-V, which needn't be its own lowest. Rates are Eyring's, with no tunnelling or recrossing. The continuum is that of pure water at 25 °C at every temperature, which is a rough stand-in for a hot or concentrated bath, and its own entropy is counted in the energy. Bringing molecules together costs a gas's entropy here, so a barrier from the separate reactants probably grows too fast with temperature, by roughly 15 kJ/mol in 100 K, and these rates give no reliable activation energy."}, "known_errors": "These calculations missed their check against measurements, in every method. On 31 measured rates of molecules in water, ωB97M-V's barriers are 13 kJ/mol (17%) off on average, which is over a hundredfold in rate. It orders 49 of 53 clearly different pairs of molecules' rates rightly, but its differences are about as far off as the measured ones are large. Against 19 etch rates of Si, Ge and their compounds, each taken as one site's barrier, it's 27 kJ/mol (30%) off, and orders only 16 of 21 clear pairs rightly, so it doesn't predict selectivities. Its 22 activation energies are 30 kJ/mol (51%) too low on average. No molecule tested an oxidation, fluoride's attack on Si, or any bond of Si or Ge but Si–O, and nothing tested HfO₂, ZrO₂, a low-k film or any III–V compound but AlN. For Si–O bonds, ωB97M-V's barriers are 13 kJ/mol (19%) too high on average for four methylsiloxanes with H₃O⁺ and OH⁻, but 30 (30%) too low against six etch rates of silica. In our own tests, three new searches in place of the one, with an earlier and less thorough way of following them up, moved 102 barriers by 4 kJ/mol (6%) on average, 13 of them by over 10, and by at most 26. Converging and vibrating the structures again in a triple-zeta basis on every atom moved 21 smaller cases' barriers by 1.2 kJ/mol (1.4%) on average, and by at most 4. The forces leave out the grid's response. Adding it, on a finer grid, moved 34 structures' free energies by 0.3 kJ/mol on average (0.4% of a typical barrier), and by at most 3.", "separate_reactants": {"about": "The zero of every level is the cluster alone at 1 mol/L, and the etchant together with its waters at 1 mol/L, each in the continuum.", "cluster": {"centre": "Si2", "centre's_charge": 1.96, "centre's_neighbours": [{"atoms": "Si2–O6", "group": "O(Si), which leaves", "length_ang": 1.619, "bond_order": 0.73, "charge": -1.02, "hydrogen_bonds_accepted": 0}, {"atoms": "Si2–O1", "group": "OH", "length_ang": 1.633, "bond_order": 0.76, "charge": -0.91, "hydrogen_bonds_accepted": 0, "angle_from_the_leaving_atom": 105}, {"atoms": "Si2–O3", "group": "OH", "length_ang": 1.636, "bond_order": 0.75, "charge": -0.91, "hydrogen_bonds_accepted": 0, "angle_from_the_leaving_atom": 112}, {"atoms": "Si2–O4", "group": "O(Si)", "length_ang": 1.619, "bond_order": 0.72, "charge": -1.02, "hydrogen_bonds_accepted": 0, "angle_from_the_leaving_atom": 111}], "highest_filled_eV": -11.099, "lowest_empty_eV": 0.637, "imaginary_modes_counted_as_real_per_cm": ["16i"]}, "etchant_with_its_waters": {"molecules": "HF₂⁻ + HF + 3 H₂O", "highest_filled_eV": -11.493}}, "mechanism": "associative: the centre takes a new group, and the bond breaks afterwards", "lowest_path_found": [{"point": "the reactants' complex", "molecules": "Si₃H₈O₄ + HF₂⁻ + HF + 3 H₂O", "free_energy_at_25_C_kJ_per_mol": {"ωB97M-V": 11.0, "PBE0-D3(BJ)": 8.1, "r²SCAN-D4": 0.0, "LC-ωPBE-D3(BJ)": 15.9, "ωB97M-V in C-PCM": 14.3}, "energy_without_thermal_terms_by_ωB97M-V_kJ_per_mol": -60.9, "centre": "Si2", "centre's_charge": 1.93, "centre's_neighbours": [{"atoms": "Si2–O6", "group": "O(Si), which leaves", "length_ang": 1.624, "bond_order": 0.72, "charge": -1.02, "hydrogen_bonds_accepted": 0}, {"atoms": "Si2–O1", "group": "OH", "length_ang": 1.636, "bond_order": 0.74, "charge": -0.91, "hydrogen_bonds_accepted": 1, "angle_from_the_leaving_atom": 105}, {"atoms": "Si2–O3", "group": "OH", "length_ang": 1.624, "bond_order": 0.79, "charge": -0.94, "hydrogen_bonds_accepted": 0, "angle_from_the_leaving_atom": 113}, {"atoms": "Si2–O4", "group": "O(Si)", "length_ang": 1.624, "bond_order": 0.72, "charge": -1.02, "hydrogen_bonds_accepted": 0, "angle_from_the_leaving_atom": 109}]}, {"point": "saddle 1", "what": "Between the two ends of its descents, Si2–F9 forms.", "unstable_mode_per_cm": "151i", "that_mode_mostly_changes": ["Si2–F9"], "free_energy_at_25_C_kJ_per_mol": {"ωB97M-V": 48.3, "PBE0-D3(BJ)": 57.6, "r²SCAN-D4": 41.5, "LC-ωPBE-D3(BJ)": 61.2, "ωB97M-V in C-PCM": 57.5}, "energy_without_thermal_terms_by_ωB97M-V_kJ_per_mol": -33.0, "centre": "Si2", "centre's_charge": 1.89, "centre's_neighbours": [{"atoms": "Si2–O6", "group": "O(Si), which leaves", "length_ang": 1.694, "bond_order": 0.61, "charge": -1.01, "hydrogen_bonds_accepted": 1}, {"atoms": "Si2–O1", "group": "OH", "length_ang": 1.66, "bond_order": 0.71, "charge": -0.88, "hydrogen_bonds_accepted": 1, "angle_from_the_leaving_atom": 96}, {"atoms": "Si2–O3", "group": "OH", "length_ang": 1.642, "bond_order": 0.75, "charge": -0.91, "hydrogen_bonds_accepted": 0, "angle_from_the_leaving_atom": 101}, {"atoms": "Si2–O4", "group": "O(Si)", "length_ang": 1.635, "bond_order": 0.71, "charge": -1.01, "hydrogen_bonds_accepted": 0, "angle_from_the_leaving_atom": 99}, {"atoms": "Si2–F9", "group": "F", "length_ang": 2.167, "bond_order": 0.22, "charge": -0.61, "hydrogen_bonds_accepted": 1, "angle_from_the_leaving_atom": 177}]}, {"point": "intermediate 1", "what": "an adduct", "molecules": "Si₃H₈O₄F⁻ + 2 HF + 3 H₂O", "free_energy_at_25_C_kJ_per_mol": {"ωB97M-V": 30.0, "PBE0-D3(BJ)": 33.4, "r²SCAN-D4": 18.8, "LC-ωPBE-D3(BJ)": 35.8, "ωB97M-V in C-PCM": 35.7}, "energy_without_thermal_terms_by_ωB97M-V_kJ_per_mol": -47.5, "centre": "Si2", "centre's_charge": 1.9, "centre's_neighbours": [{"atoms": "Si2–O6", "group": "O(Si), which leaves", "length_ang": 1.752, "bond_order": 0.53, "charge": -1.01, "hydrogen_bonds_accepted": 1}, {"atoms": "Si2–O1", "group": "OH", "length_ang": 1.674, "bond_order": 0.71, "charge": -0.92, "hydrogen_bonds_accepted": 0, "angle_from_the_leaving_atom": 90}, {"atoms": "Si2–O3", "group": "OH", "length_ang": 1.692, "bond_order": 0.66, "charge": -0.87, "hydrogen_bonds_accepted": 1, "angle_from_the_leaving_atom": 90}, {"atoms": "Si2–O4", "group": "O(Si)", "length_ang": 1.673, "bond_order": 0.65, "charge": -1.02, "hydrogen_bonds_accepted": 0, "angle_from_the_leaving_atom": 91}, {"atoms": "Si2–F8", "group": "F", "length_ang": 1.759, "bond_order": 0.47, "charge": -0.65, "hydrogen_bonds_accepted": 0, "angle_from_the_leaving_atom": 179}]}, {"point": "saddle 2", "what": "Between the two ends of its descents, Si2–O6 breaks, H27 moves from F8 to O6 and H28 moves from F10 to O13.", "unstable_mode_per_cm": "69i", "that_mode_mostly_changes": ["F8–H27", "O6–H27"], "free_energy_at_25_C_kJ_per_mol": {"ωB97M-V": 37.6, "PBE0-D3(BJ)": 42.5, "r²SCAN-D4": 28.4, "LC-ωPBE-D3(BJ)": 44.4, "ωB97M-V in C-PCM": 41.6}, "energy_without_thermal_terms_by_ωB97M-V_kJ_per_mol": -38.4, "centre": "Si2", "centre's_charge": 1.91, "centre's_neighbours": [{"atoms": "Si2–O6", "group": "OH(Si), which leaves", "length_ang": 1.909, "bond_order": 0.39, "charge": -0.9, "hydrogen_bonds_accepted": 0}, {"atoms": "Si2–O1", "group": "OH", "length_ang": 1.663, "bond_order": 0.73, "charge": -0.92, "hydrogen_bonds_accepted": 0, "angle_from_the_leaving_atom": 89}, {"atoms": "Si2–O3", "group": "OH", "length_ang": 1.66, "bond_order": 0.71, "charge": -0.9, "hydrogen_bonds_accepted": 1, "angle_from_the_leaving_atom": 90}, {"atoms": "Si2–O4", "group": "O(Si)", "length_ang": 1.662, "bond_order": 0.66, "charge": -1.01, "hydrogen_bonds_accepted": 0, "angle_from_the_leaving_atom": 85}, {"atoms": "Si2–F9", "group": "F", "length_ang": 1.695, "bond_order": 0.51, "charge": -0.64, "hydrogen_bonds_accepted": 0, "angle_from_the_leaving_atom": 178}], "other_changing_bonds": [{"atoms": "O6–H27", "length_ang": 1.134, "bond_order": 0.49}, {"atoms": "F8–H27", "length_ang": 1.216, "bond_order": 0.34}, {"atoms": "F10–H28", "length_ang": 1.081, "bond_order": 0.47}, {"atoms": "O13–H28", "length_ang": 1.284, "bond_order": 0.36}]}, {"point": "the products' complex", "molecules": "Si₂H₅O₃F + SiH₄O + F⁻ + HF + 3 H₂O", "free_energy_at_25_C_kJ_per_mol": {"ωB97M-V": 12.8, "PBE0-D3(BJ)": 8.9, "r²SCAN-D4": -0.8, "LC-ωPBE-D3(BJ)": 18.5, "ωB97M-V in C-PCM": 16.7}, "energy_without_thermal_terms_by_ωB97M-V_kJ_per_mol": -64.9, "centre": "Si2", "centre's_charge": 1.99, "centre's_neighbours": [{"atoms": "Si2–O6", "group": "OH(Si), which leaves", "length_ang": 3.769, "bond_order": 0, "charge": -0.92, "hydrogen_bonds_accepted": 1}, {"atoms": "Si2–O1", "group": "OH", "length_ang": 1.609, "bond_order": 0.82, "charge": -0.95, "hydrogen_bonds_accepted": 0}, {"atoms": "Si2–O3", "group": "OH", "length_ang": 1.624, "bond_order": 0.77, "charge": -0.92, "hydrogen_bonds_accepted": 1}, {"atoms": "Si2–O4", "group": "O(Si)", "length_ang": 1.619, "bond_order": 0.73, "charge": -1.02, "hydrogen_bonds_accepted": 0}, {"atoms": "Si2–F9", "group": "F", "length_ang": 1.611, "bond_order": 0.62, "charge": -0.59, "hydrogen_bonds_accepted": 0}]}], "barrier": {"at_25_C_kJ_per_mol": {"ωB97M-V": 48.3, "PBE0-D3(BJ)": 57.6, "r²SCAN-D4": 41.5, "LC-ωPBE-D3(BJ)": 61.2, "ωB97M-V in C-PCM": 57.5}, "range_over_the_methods_kJ_per_mol": 19.7, "that_range_as_percent_of_ωB97M-V's_barrier": 41, "by_ωB97M-V_it_runs": "from the separate reactants to saddle 1", "its_parts_by_ωB97M-V_kJ_per_mol": {"energy_in_a_vacuum": -103.5, "the_continuum": 70.5, "zero_point_energy": 16.3, "thermal_enthalpy": -5.0, "minus_T_times_entropy": 70.1}, "the_same_rise_by_the_structures'_B3LYP-D4_kJ_per_mol": 64.5}, "rates": [{"celsius": 25, "barrier_by_ωB97M-V_kJ_per_mol": 48.3, "log10_of_the_rate_per_second_with_1_mol_per_L_of_etchant": {"ωB97M-V": 4.3, "PBE0-D3(BJ)": 2.7, "r²SCAN-D4": 5.5, "LC-ωPBE-D3(BJ)": 2.1, "ωB97M-V in C-PCM": 2.7}, "log10_of_the_dilute_rate_constant_from_the_separate_reactants_by_ωB97M-V_L_per_mol_s": 4.3}, {"celsius": 80, "barrier_by_ωB97M-V_kJ_per_mol": 60.6, "log10_of_the_rate_per_second_with_1_mol_per_L_of_etchant": {"ωB97M-V": 3.9, "PBE0-D3(BJ)": 2.5, "r²SCAN-D4": 4.9, "LC-ωPBE-D3(BJ)": 2.0, "ωB97M-V in C-PCM": 2.5}}], "net_reaction": {"about": "That bond's reaction with the neutral reagent, between separate molecules in the continuum with no explicit water, each at 1 mol/L but for water, which is pure. Against eight measured equilibria, ωB97M-V's net reactions are 28 kJ/mol (109%) too favourable for the four in which HF replaces a borate's OH, and 6 (47%) off on average for the rest. Against the NBS tables (Wagman et al., J. Phys. Chem. Ref. Data 11, Suppl. 2, 1982), ωB97M-V in SMD hydrates a lone HF 14 kJ/mol (43%) too weakly, and a water 4 kJ/mol (16%) too strongly, which by itself makes the side with HF too high.", "smiles": "F + O[Si](O)(O[SiH3])O[SiH3] >> O[SiH3] + O[Si](O)(F)O[SiH3]", "free_energy_at_25_C_kJ_per_mol": {"ωB97M-V": -26.8, "PBE0-D3(BJ)": -24.6, "r²SCAN-D4": -29.7, "LC-ωPBE-D3(BJ)": -23.0, "CCSD(T)": -25.6, "ωB97M-V in C-PCM": -24.1}, "energy_without_thermal_terms_by_ωB97M-V_kJ_per_mol": -21.8}, "other_saddles_or_held_points": {"about": "These are the structures' own B3LYP-D4 energies, with no thermal terms, above the reactants' complex. None is on the paths above.", "list": [{"between": ["the reactants' complex", "an adduct"], "is_a_saddle": true, "energy_kJ_per_mol": 58.2, "changing_bonds_ang": ["O–H 1.37", "Si–F 2.22", "F–H 1.03"]}, {"between": ["intermediate 1", "an adduct"], "is_a_saddle": true, "energy_kJ_per_mol": 78.0, "changing_bonds_ang": ["O–H 1.47", "O–H 1.29", "O–H 1.14", "O–H 1.05"]}]}, "starts_in_the_search": 9619, "series": ["Si–OSiH₃, with OH or OSiH₃ on the centre, in which what changes is the number of OSiH₃ groups on the centre", "Si(OSiH₃)–OSiH₃, with OH or F on the centre, in which what changes is the number of F groups on the centre", "Si(OSiH₃)(OH)₂–OSiH₃ with each etchant"], "structures_ang": {"the separate cluster": ["O -2.441 0.734 0.450", "Si -0.810 0.674 0.385", "O -0.113 2.071 0.872", "O -0.294 0.429 -1.129", "Si 0.935 0.482 -2.228", "O -0.396 -0.566 1.340", "Si 0.429 -1.984 1.510", "H -2.897 1.464 0.005", "H -0.295 2.407 1.763", "H 0.892 1.777 -2.947", "H 2.237 0.339 -1.533", "H 0.745 -0.633 -3.183", "H 1.373 -1.848 2.644", "H 1.174 -2.278 0.263", "H -0.540 -3.069 1.789"], "the reactants' complex": ["O 0.736 -0.119 -1.062", "Si 0.078 -1.264 -0.096", "O -1.525 -1.064 0.078", "O 0.292 -2.751 -0.716", "Si 1.102 -4.183 -0.668", "O 0.890 -1.155 1.306", "Si 0.909 -1.109 2.949", "F -0.052 2.100 2.151", "F 0.124 4.029 -1.257", "F -1.793 2.822 -1.655", "O -0.736 0.823 -3.042", "O 1.389 2.196 0.235", "O -2.270 1.431 0.606", "H 0.196 0.191 -1.849", "H -1.847 -0.136 0.274", "H 2.109 -4.213 -1.755", "H 0.126 -5.279 -0.864", "H 1.778 -4.340 0.643", "H 1.894 -0.095 3.387", "H 1.318 -2.440 3.459", "H -0.436 -0.778 3.474", "H 1.011 2.909 -0.334", "H 1.225 1.356 -0.264", "H -1.427 0.203 -3.322", "H -0.782 3.485 -1.450", "H -1.212 1.556 -2.578", "H 0.591 2.143 1.337", "H -1.568 1.722 1.224", "H -2.121 1.962 -0.212"], "saddle 1": ["O -1.396 -0.829 0.102", "Si 0.047 -0.299 0.729", "O 1.352 -0.120 -0.252", "O 0.374 -0.668 2.288", "Si 0.928 -1.932 3.189", "O -0.426 1.314 0.929", "Si -0.565 2.251 2.281", "F 1.006 -2.834 -1.824", "F 0.539 -2.387 0.420", "F 1.399 1.852 -2.278", "O 0.459 -0.611 -3.448", "O -2.004 0.224 -2.452", "O -0.787 2.431 -1.564", "H -1.408 -1.786 -0.054", "H 1.420 0.696 -0.781", "H 1.026 -1.425 4.580", "H -0.016 -3.073 3.169", "H 2.273 -2.370 2.751", "H 0.741 2.398 2.969", "H -1.030 3.584 1.830", "H -1.554 1.683 3.229", "H -0.745 2.170 -0.611", "H -1.200 -0.129 -2.905", "H 0.703 -1.359 -2.865", "H 0.932 0.161 -3.084", "H -1.949 -0.180 -1.559", "H 0.818 -2.638 -0.830", "H -1.347 1.707 -1.973", "H 0.411 2.167 -1.986"], "intermediate 1": ["O 1.009 0.192 2.171", "Si -0.313 -0.607 1.526", "O -0.116 -1.846 0.390", "O -1.871 -0.238 2.011", "Si -2.924 -0.840 3.117", "O -0.395 0.576 0.236", "Si -1.745 1.196 -0.466", "F -0.204 -1.810 2.804", "F 3.407 -0.151 -0.678", "F 0.544 -0.400 -3.483", "O 1.494 -1.653 -1.713", "O 1.897 1.644 -0.536", "O 1.366 2.142 -3.105", "H 1.375 -0.253 2.948", "H -0.017 -2.721 0.795", "H -4.193 -0.086 2.961", "H -2.432 -0.654 4.505", "H -3.199 -2.281 2.888", "H -2.702 0.135 -0.871", "H -2.449 2.170 0.406", "H -1.304 1.917 -1.687", "H 2.697 0.731 -0.590", "H 0.856 -1.721 -0.945", "H 2.272 -1.152 -1.356", "H 0.966 -0.966 -2.670", "H 1.034 1.252 -0.202", "H 1.720 1.907 -1.485", "H 1.059 1.235 -3.338", "H 2.169 2.281 -3.629"], "saddle 2": ["O 1.815 -0.655 -1.264", "Si 0.901 0.657 -0.807", "O -0.750 0.593 -0.971", "O 1.574 1.975 -0.052", "Si 2.106 3.469 -0.488", "O 0.767 -0.076 0.951", "Si 0.948 0.790 2.369", "F 0.857 -2.416 0.861", "F 1.082 1.337 -2.349", "F -3.038 -2.556 0.974", "O -1.547 -1.530 -2.518", "O -2.450 0.090 1.097", "O -1.252 -3.205 -0.435", "H 1.857 -1.392 -0.634", "H -1.295 0.380 -0.172", "H 3.276 3.377 -1.396", "H 2.512 4.163 0.757", "H 1.032 4.248 -1.151", "H 2.352 1.198 2.595", "H 0.055 1.966 2.384", "H 0.547 -0.146 3.449", "H -2.720 -0.856 1.086", "H -3.265 0.583 0.922", "H -1.316 -2.632 -1.251", "H -1.264 -0.700 -2.062", "H -0.910 -1.654 -3.238", "H 0.770 -1.209 0.979", "H -2.228 -2.869 0.329", "H -0.415 -2.930 0.033"], "the products' complex": ["O 1.698 -1.034 -1.029", "Si 1.067 0.354 -1.544", "O -0.553 0.374 -1.653", "O 1.618 1.618 -0.695", "Si 1.547 3.248 -0.438", "O 0.227 -0.084 2.104", "Si 1.549 0.704 2.702", "F 0.517 -2.249 0.840", "F 1.595 0.529 -3.056", "F -3.385 -1.426 0.873", "O -1.767 -1.923 -2.626", "O -1.847 0.812 0.571", "O -1.784 -2.873 -0.099", "H 1.243 -1.552 -0.288", "H -1.095 0.558 -0.815", "H 1.643 3.958 -1.737", "H 2.686 3.621 0.428", "H 0.267 3.592 0.223", "H 2.780 0.311 1.974", "H 1.313 2.159 2.552", "H 1.735 0.402 4.145", "H -1.127 0.586 1.209", "H -2.495 0.083 0.682", "H -1.750 -2.617 -1.061", "H -1.336 -1.069 -2.391", "H -1.154 -2.353 -3.242", "H 0.344 -0.984 1.658", "H -2.657 -2.098 0.440", "H -0.877 -2.649 0.275"]}, "run_times": ["search by a learned potential (OrbMol-v2) plus a model of solvation (29 atoms): 918 s on 32 vCPUs (AMD EPYC).", "convergence of saddles, with the descents to their ends, by B3LYP-D4 in C-PCM water, in PySCF, 4 runs (29 atoms): 586 to 1,044 s each on 16 vCPUs (AMD EPYC, Intel Xeon).", "relaxation of the lowest candidates by B3LYP-D4 in C-PCM water, in PySCF, 4 runs (29 atoms): 414 to 588 s each on 16 vCPUs (AMD EPYC, Intel Xeon).", "vibrations by B3LYP-D4 in C-PCM water, in PySCF, 5 runs (29 atoms): 499 to 987 s each on 32 vCPUs (AMD EPYC, Intel Xeon).", "def2-TZVPD single points in PySCF, in four functionals in SMD water, and in ωB97M-V also in C-PCM and a vacuum, 8 runs (29 atoms): 503 to 963 s each on 8 vCPUs (AMD EPYC, Intel Xeon).", "search by a learned potential (OrbMol-v2) plus a model of solvation, 4 runs (11 to 15 atoms): 97 to 416 s each on 16 vCPUs (AMD EPYC).", "relaxation of the lowest candidates by B3LYP-D4 in C-PCM water, in PySCF, 9 runs (2 to 15 atoms): 12 to 315 s each on 4 vCPUs (AMD EPYC, Intel Xeon).", "vibrations by B3LYP-D4 in C-PCM water, in PySCF (15 atoms): 145 s on 16 vCPUs (AMD EPYC).", "vibrations by B3LYP-D4 in C-PCM water, in PySCF, 5 runs (2 to 14 atoms): 7 to 282 s each on 4 vCPUs (AMD EPYC).", "def2-TZVPD single points in PySCF, in four functionals in SMD water, and in ωB97M-V also in C-PCM and a vacuum, 6 runs (2 to 15 atoms): 11 to 253 s each on 4 vCPUs (AMD EPYC).", "search by a learned potential (OrbMol-v2) plus a model of solvation, 2 runs (2 to 6 atoms): 11 to 18 s each on 4 vCPUs (AMD EPYC)."]}